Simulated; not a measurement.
{"formula": "LuMnO3", "space_group": "P6_3cm", "property": "relaxed structure and ground state", "method": {"name": "r²SCAN", "program": "VASP 6.6.1", "in_general": "The crystal is relaxed with density functional theory in VASP, a plane-wave PAW code, using r²SCAN, a meta-GGA functional, with spin. DFT starts from a learned potential's guess (PET-MAD or PET-OMat) where that lies near the starting structure, and from the starting structure too where the guess goes far. A few collinear magnetic orders are tried wherever a moment survives, and the relaxation keeps the starting symmetry unless such an order lowers it. All this is at 0 K, for perfectly ordered crystals, without zero-point energy, spin–orbit coupling, a Hubbard U or long-range dispersion forces. VASP gives the energies, forces and stresses, and our own optimiser moves the atoms and the cell, with the stress corrected for the finite cutoff."}, "values": {"volume_Å3_per_atom": 11.95, "density_g_per_cm3": 7.72, "formation_energy_eV_per_atom": -3.021, "cohesive_energy_eV_per_atom": 6.21, "band_gap_eV": 1.01, "least_direct_gap_eV": 1.01, "magnetic_order": "ferrimagnetic", "net_spin_moment_μB_per_formula_unit": 1.33, "largest_atomic_spin_moment_μB": 3.18}, "structure": {"cell": {"a": 6.024, "c": 11.408}, "sites": [["Lu", "2a", 0, 0, 0], ["Lu", "4b", "1/3", "2/3", 0.0468], ["Mn", "6c", 0.3336, 0, 0.2768], ["O", "2a", 0, 0, 0.3016], ["O", "4b", "1/3", "2/3", 0.2557], ["O", "6c", 0.3038, 0, 0.113], ["O", "6c", 0.3623, 0, 0.4402]], "relaxed_in": "r²SCAN", "starting_structure": "a measured one from the Crystallography Open Database", "before_relaxation": {"space_group": "P6_3cm", "cell": {"a": 6.038, "c": 11.361}, "sites": [["Lu", "2a", 0, 0, 0], ["Lu", "4b", "1/3", "2/3", 0.0436], ["Mn", "6c", 0.3355, 0, 0.2747], ["O", "2a", 0, 0, 0.3024], ["O", "4b", "1/3", "2/3", 0.2549], ["O", "6c", 0.307, 0, 0.1097], ["O", "6c", 0.3614, 0, 0.4377]]}}, "measured": ["Measured at 293 K: a = 6.038 Å and c = 11.361 Å (Acta Crystallographica E, 2001; COD 2200582). The relaxed volume is 0.1% smaller. In the measured cell, the relaxed fractional coordinates put every atom within 0.04 Å of its measured place."], "notes_on_the_results": {"notes": ["Relaxed LuMnO₃: space group P6_3cm, 30 atoms in the primitive cell, 11.95 Å³ per atom, 7.72 g/cm³", "Neighbours: Lu1 and Lu2 have 7 O at 2.23 to 2.38 Å. Mn has 5 O at 1.87 to 2.03 Å [MnO₅ trigonal bipyramid]. O1 and O2 have 3 Mn at 2.02 to 2.03 Å and 1 Lu at 2.26 to 2.38 Å. O3 and O4 have 1 Mn at 1.87 to 1.88 Å and 3 Lu at 2.23 to 2.29 Å. The shortest Lu–Mn distance is 3.24 Å, Mn–Mn 3.48 Å and Lu–Lu 3.48 Å.", "Formation energy: −3.021 eV per atom, from hcp Lu (space group P6_3/mmc, ferromagnetic in r²SCAN, unlike the real metal; the moments lower it by about 25 meV per atom), antiferromagnetic δ-Mn (space group Im-3m, lower in r²SCAN than its usual form) and O₂ molecules.", "Magnetism: ferrimagnetic, with a net moment of 1.33 μB per formula unit (μ₀M = 0.260 T). Spins are opposed in 2/3 of the Mn–Mn pairs at 3.48 Å. The moments within atomic spheres, whose radii are about 0.4 of each atom's shortest bond and so grow with it, are Mn 3.18 and −3.10 μB.", "This is the lowest state found from 11 collinear starts. On the structure relaxed from parallel spins, rougher runs with fewer k-points give the states these energies in meV per Mn, by the share of Mn–Mn pairs that are opposed: 2/3 at 3.49 Å and 28% at 6.04 Å, −53; this order (2/3 at 3.49 Å and 2/9 at 6.04 Å), −53; 2/3 at 3.49 Å and 2/3 at 6.04 Å, −51; 4/9 at 3.49 Å and 72% at 6.04 Å, −32; parallel, 0. With each relaxed and with the full k-points, this state lies 55 meV per Mn below parallel spins. The list leaves out further states, from −26 up. In the list, the state at 0 is a metal.", "Band gap (r²SCAN): 1.01 eV, direct, at Γ. Both edges belong to the majority spin."], "on_the_method": {"caveats": ["Its ground state is ferrimagnetic by opposed spins, unequal in size or number, on sites that are all alike in the starting structure."]}}, "run_times": {"this_calculation": ["VASP, r²SCAN single point (30 atoms, 18 k-points, spin-polarised, light settings): 22 min on 4 vCPUs (AMD EPYC).", "VASP, r²SCAN single point, 18 runs (spin-polarised): from 13 min (30 atoms, 75 k-points, light settings) to 4.6 h (30 atoms, 108 k-points) on 16 vCPUs, summing to 19 h.", "VASP, r²SCAN single point (60 atoms, 54 k-points, spin-polarised): 4.0 h on 32 vCPUs (AMD EPYC).", "The learned potential PET-OMat, finite-difference Hessian to precondition DFT's relaxation, 3 runs: from 9 s (30 atoms) to 15 s (60 atoms) on 4 vCPUs, summing to 36 s.", "VASP, r²SCAN relaxation, 2 runs (30 atoms, spin-polarised): 52 min (75 k-points, 3 steps) and 2.4 h (32 k-points, 6 steps) on 16 vCPUs (AMD EPYC).", "VASP, r²SCAN relaxation, unfinished (60 atoms, 16 k-points, spin-polarised): 10 h on 32 vCPUs (AMD EPYC).", "VASP, r²SCAN single point with band energies (30 atoms, 108 k-points, bands at 56 k-points, spin-polarised): 75 min on 32 vCPUs (AMD EPYC).", "Together these used 840 vCPU-hours."]}}